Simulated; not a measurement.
{"formula": "SrMgF4", "space_group": "P2_1", "property": "relaxed structure and ground state", "method": {"name": "SCAN", "program": "VASP 6.6.1", "in_general": "The crystal is relaxed with density functional theory in VASP, a plane-wave PAW code, using SCAN, a meta-GGA functional, with spin. DFT starts from a learned potential's guess (PET-MAD or PET-OMat) where that lies near the starting structure, and from the starting structure too where the guess goes far. A few collinear magnetic orders are tried wherever a moment survives, and the relaxation keeps the starting symmetry unless such an order lowers it. All this is at 0 K, for perfectly ordered crystals, without zero-point energy, spin–orbit coupling, a Hubbard U or long-range dispersion forces. VASP gives the energies, forces and stresses, and our own optimiser moves the atoms and the cell, with the stress corrected for the finite cutoff."}, "structure": {"cell": {"a": 7.422, "b": 16.806, "c": 7.749, "beta": 104.98}, "sites": [["Sr", "2a", 0.1573, 0, 0.1633], ["Sr", "2a", 0.1517, 0.67, 0.6597], ["Sr", "2a", 0.168, 0.3349, 0.6653], ["Sr", "2a", 0.1825, 0.6805, 0.1681], ["Sr", "2a", 0.2175, 0.0193, 0.6839], ["Sr", "2a", 0.2338, 0.3546, 0.1829], ["Mg", "2a", 0.3262, 0.8601, 0.4564], ["Mg", "2a", 0.3257, 0.8575, 0.9557], ["Mg", "2a", 0.332, 0.1941, 0.96], ["Mg", "2a", 0.3388, 0.1931, 0.4556], ["Mg", "2a", 0.3384, 0.525, 0.462], ["Mg", "2a", 0.3431, 0.5255, 0.9583], ["F", "2a", 0.0886, 0.9201, 0.8705], ["F", "2a", 0.0954, 0.584, 0.3856], ["F", "2a", 0.0985, 0.9252, 0.4299], ["F", "2a", 0.1009, 0.2597, 0.9283], ["F", "2a", 0.1133, 0.2602, 0.3738], ["F", "2a", 0.1122, 0.5891, 0.9137], ["F", "2a", 0.1599, 0.7661, 0.4278], ["F", "2a", 0.1714, 0.1006, 0.4005], ["F", "2a", 0.1723, 0.434, 0.9024], ["F", "2a", 0.177, 0.0996, 0.9396], ["F", "2a", 0.2133, 0.426, 0.4465], ["F", "2a", 0.2099, 0.7563, 0.9093], ["F", "2a", 0.2746, 0.1906, 0.692], ["F", "2a", 0.2751, 0.8589, 0.194], ["F", "2a", 0.3387, 0.5474, 0.7102], ["F", "2a", 0.352, 0.507, 0.2122], ["F", "2a", 0.3839, 0.8712, 0.7198], ["F", "2a", 0.386, 0.2078, 0.2197], ["F", "2a", 0.4202, 0.9728, 0.4551], ["F", "2a", 0.4231, 0.9684, 0.0058], ["F", "2a", 0.4315, 0.3059, 0.9492], ["F", "2a", 0.434, 0.6344, 0.4459], ["F", "2a", 0.4518, 0.2985, 0.5258], ["F", "2a", 0.4526, 0.6302, 0.0394]], "relaxed_in": "SCAN", "starting_structure": "a measured one from the Crystallography Open Database", "before_relaxation": {"space_group": "P2_1", "cell": {"a": 7.493, "b": 16.925, "c": 7.825, "beta": 105.04}, "sites": [["Sr", "2a", 0.1619, 0, 0.1651], ["Sr", "2a", 0.1635, 0.6701, 0.6649], ["Sr", "2a", 0.1692, 0.3342, 0.6655], ["Sr", "2a", 0.1836, 0.6773, 0.1689], ["Sr", "2a", 0.2084, 0.0159, 0.6802], ["Sr", "2a", 0.2217, 0.3509, 0.1805], ["Mg", "2a", 0.329, 0.8571, 0.4579], ["Mg", "2a", 0.3296, 0.8553, 0.9568], ["Mg", "2a", 0.3317, 0.1908, 0.9597], ["Mg", "2a", 0.3367, 0.1904, 0.4568], ["Mg", "2a", 0.3366, 0.5228, 0.4621], ["Mg", "2a", 0.3408, 0.523, 0.9577], ["F", "2a", 0.0934, 0.9186, 0.8749], ["F", "2a", 0.0952, 0.5835, 0.3906], ["F", "2a", 0.0993, 0.922, 0.4246], ["F", "2a", 0.1006, 0.2561, 0.9221], ["F", "2a", 0.1079, 0.2565, 0.3804], ["F", "2a", 0.1103, 0.5874, 0.9095], ["F", "2a", 0.1631, 0.7637, 0.4274], ["F", "2a", 0.1717, 0.0972, 0.4035], ["F", "2a", 0.1715, 0.4314, 0.9036], ["F", "2a", 0.1778, 0.0958, 0.9344], ["F", "2a", 0.2035, 0.4248, 0.4416], ["F", "2a", 0.2036, 0.7564, 0.9114], ["F", "2a", 0.2838, 0.1893, 0.6962], ["F", "2a", 0.2872, 0.8586, 0.1963], ["F", "2a", 0.3337, 0.5418, 0.7102], ["F", "2a", 0.3437, 0.5101, 0.2099], ["F", "2a", 0.3753, 0.867, 0.719], ["F", "2a", 0.3776, 0.2042, 0.2174], ["F", "2a", 0.4252, 0.97, 0.4613], ["F", "2a", 0.4286, 0.966, 0.0008], ["F", "2a", 0.4302, 0.3029, 0.9537], ["F", "2a", 0.4351, 0.6329, 0.4534], ["F", "2a", 0.4467, 0.297, 0.5192], ["F", "2a", 0.4481, 0.6293, 0.0251]]}}, "values": {"volume_Å3_per_atom": 12.97, "density_g_per_cm3": 4.01, "formation_energy_eV_per_atom": -4.046, "band_gap_eV": 7.61, "least_direct_gap_eV": 7.61, "magnetic_order": "none"}, "measured": ["Measured at 298 K: a = 7.493 Å, b = 16.925 Å, c = 7.825 Å and β = 105.04° (Ishizawa et al., Acta Crystallographica C, 2001; COD 2012071). The relaxed volume is 2.6% smaller. In the measured cell, the relaxed fractional coordinates put every atom within 0.11 Å of its measured place."], "notes_on_the_results": {"notes": ["Relaxed SrMgF₄: space group P2_1, 72 atoms in the primitive cell, 12.97 Å³ per atom, 4.01 g/cm³", "Neighbours: Sr1 and Sr3 have 9 F at 2.37 to 2.68 Å. Sr2 has 10 F (7 at 2.37 to 2.60 and 3 at 3.05 to 3.38 Å) and 2 Mg at 3.36 and 3.40 Å [1 more F at 3.62 Å]. Sr4 has 10 F (7 at 2.43 to 2.60 and 3 at 2.92 to 3.16 Å) [1 more F at 3.69 Å]. Sr5 has 10 F at 2.48 to 3.09 Å [2 more F at 3.37 to 3.47 Å]. Sr6 has 10 F at 2.41 to 2.89 Å. Mg1, Mg2, Mg3, Mg4, Mg5 and Mg6 have 6 F at 1.89 to 2.03 Å [MgF₆ octahedron, angles 77 to 102°]. F1, F2, F3, F4, F5, F6, F7, F8 and F9 have 1 Mg at 1.97 to 2.01 Å and 3 Sr at 2.43 to 2.62 Å. F10 has 1 Mg at 1.94 Å and 3 Sr (1 at 2.44, 1 at 2.48 and 1 at 2.92 Å). F11 and F12 have 1 Mg at 1.89 to 1.90 Å and 2 Sr at 2.37 to 2.43 Å. F13, F14 and F22 have 2 Mg at 1.93 to 2.01 Å (137 to 159° apart) and 2 Sr (1 at 2.52 to 2.58 and 1 at 2.91 to 3.07 Å). F15 and F24 have 2 Mg at 1.92 to 1.97 Å (141 to 158° apart) and 1 Sr at 2.46 to 2.60 Å. F16 has 2 Mg at 1.98 and 1.99 Å (162° apart) and 3 Sr (1 at 2.70, 1 at 3.09 and 1 at 3.16 Å). F17, F19, F20, F21 and F23 have 2 Mg at 1.92 to 2.03 Å (135 to 153° apart) and 2 Sr at 2.58 to 2.89 Å. F18 has 2 Mg at 1.96 Å (154° apart) and 2 Sr at 2.70 and 3.38 Å. The shortest Sr–Mg distance is 3.28 Å, Mg–Mg 3.65 Å and Sr–Sr 3.87 Å.", "Formation energy: −4.046 eV per atom, from fcc Sr (space group Fm-3m, ferromagnetic in SCAN, unlike the real metal), hcp Mg (space group P6_3/mmc) and F₂ molecules.", "Magnetism: no moments survive from a start with parallel spins.", "Band gap (SCAN): 7.61 eV, direct, at Γ."]}, "run_times": {"this_calculation": ["The learned potential PET-MAD, first guess at the structure, which DFT may not use (72 atoms): 14 s on 4 vCPUs (Intel Xeon).", "VASP, SCAN single point, 2 runs (72 atoms): 31 min (6 k-points, spin-polarised, light settings) and 34 min (20 k-points) on 16 vCPUs (AMD EPYC).", "The learned potential PET-OMat, finite-difference Hessian to precondition DFT's relaxation (72 atoms): 33 s on 4 vCPUs (Intel Xeon).", "VASP, SCAN relaxation (72 atoms, 6 k-points, 5 steps): 38 min on 16 vCPUs (AMD EPYC).", "VASP, SCAN single point with band energies (72 atoms, 12 k-points, bands at 47 k-points): 2.3 h on 16 vCPUs (Intel Xeon).", "Together these used 64 vCPU-hours."]}}